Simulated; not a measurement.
{"formula": "Hf2ZrNi2Pd2As4", "space_group": "Pm", "property": "relaxed structure and formation energy", "method": {"name": "r²SCAN", "program": "dft", "known_error": "On compounds other than oxides and halides in our tests, it missed measured formation enthalpies by 0.06 eV per atom and volumes by 1.6% on average. Its competing phases and elements may have used any of our builds. Put on one zero, their energies agreed within 0.13 meV per atom in nine of ten, but about one magnetic run in fifty ended in another state."}, "notes": ["A learned potential took the relaxation's first steps, and DFT finished it. No distortion of lower symmetry was looked for, except any that an order of spins or orbitals brings, so the crystal may be unstable against one.", "The values with spin–orbit coupling rest on a further run, with no atom moved. All the others leave it out.", "The hull is built from a list of measured and predicted phases of these elements, in the same method. Most of those were relaxed by a learned potential and then loosely by DFT, which in a few left the potential's cell as it was.", "In our tests the cohesive energies of 22 transition metals missed by 0.4 eV per atom on average, and a compound carries its elements' errors in proportion.", "The states at the Fermi level are averaged over about 0.1 eV.", "A label such as Hf1 counts that element's sites, in the structure's order.", "The formation energy is relative to hcp Hf, ω-Zr (lower in r²SCAN than its usual form), ferromagnetic fcc Ni, fcc Pd (ferromagnetic in r²SCAN, unlike the real metal; the moments lower that metal by about 10 meV per Pd atom) and black As (not its usual form).", "Our list of phases has no other structure of this formula, so none was compared."], "structure": {"cell": {"a": 6.585, "b": 3.849, "c": 7.384, "beta": 91.03}, "sites": [["Hf", "1a", 0, 0, 0], ["Hf", "1b", 0.0692, 0.5, 0.6144], ["Zr", "1a", 0.5119, 0, 0.133], ["Ni", "1a", 0.9185, 0, 0.3634], ["Ni", "1b", 0.1568, 0.5, 0.2516], ["Pd", "1a", 0.392, 0, 0.7421], ["Pd", "1b", 0.6965, 0.5, 0.8701], ["As", "1a", 0.2869, 0, 0.419], ["As", "1a", 0.7874, 0, 0.6637], ["As", "1b", 0.2839, 0.5, 0.9479], ["As", "1b", 0.7914, 0.5, 0.2156]], "relaxed_in": "r²SCAN", "before_relaxation": {"source": "a calculated one from the Open Quantum Materials Database", "space_group": "Pm", "cell": {"a": 6.595, "b": 3.872, "c": 7.457, "beta": 90.85}, "sites": [["Hf", "1a", 0, 0, 0], ["Hf", "1b", 0.0698, 0.5, 0.6168], ["Zr", "1a", 0.5118, 0, 0.1329], ["Ni", "1a", 0.92, 0, 0.3653], ["Ni", "1b", 0.1599, 0.5, 0.253], ["Pd", "1a", 0.391, 0, 0.7434], ["Pd", "1b", 0.6966, 0.5, 0.8702], ["As", "1a", 0.2906, 0, 0.4212], ["As", "1a", 0.7862, 0, 0.6648], ["As", "1b", 0.2848, 0.5, 0.9489], ["As", "1b", 0.792, 0.5, 0.2161]]}}, "values": {"formation_energy_eV_per_atom": -0.855, "energy_above_hull_meV_per_atom": 6, "cohesive_energy_eV_per_atom": 5.16, "band_gap_eV": 0.0, "states_at_fermi_level_per_eV_per_atom": 0.11, "unenhanced_sommerfeld_coefficient_mJ_per_K2_per_mol_of_atoms": 0.26, "density_g_per_cm3": 9.57, "volume_Å3_per_atom": 17.01, "magnetic_order": "none", "formation_energy_with_spin_orbit_eV_per_atom": -0.853, "band_gap_with_spin_orbit_eV": 0.0, "states_at_fermi_level_with_spin_orbit_per_eV_per_atom": 0.11, "dimensions_of_bonding": 3, "is_polar": true, "nearest_neighbours_Å": {"Ni–As": 2.36, "Pd–As": 2.47, "Zr–As": 2.6, "Hf–As": 2.7}, "neighbours": {"Hf1": "5 As (2 at 2.72, 1 at 2.83 and 2 at 2.86 Å), 3 Ni (1 at 2.75 and 2 at 2.86 Å), 3 Pd (2 at 2.92 and 1 at 3.23 Å), 2 Zr at 3.38 and 3.49 Å and 2 Hf at 3.47 Å [1 more As at 3.60 Å]", "Hf2": "5 As (2 at 2.70, 2 at 2.81 and 1 at 2.82 Å), 3 Ni (1 at 2.75 and 2 at 2.84 Å), 3 Pd (2 at 3.01 and 1 at 3.12 Å) and 2 Hf at 3.47 Å [1 more As at 3.44 Å]", "Zr": "5 As (1 at 2.60, 2 at 2.72 and 2 at 2.78 Å), 3 Pd (1 at 2.98 and 2 at 3.01 Å), 3 Ni (1 at 3.15 and 2 at 3.16 Å) and 2 Hf at 3.38 and 3.49 Å", "Ni1": "4 As (2 at 2.36, 1 at 2.39 and 1 at 2.45 Å), 2 Ni at 2.63 Å, 3 Hf (1 at 2.75 and 2 at 2.84 Å) and 1 Zr at 3.15 Å [NiAs₄ tetrahedron, angles 103 to 115°]", "Ni2": "4 As (1 at 2.41, 1 at 2.42 and 2 at 2.43 Å), 2 Ni at 2.63 Å, 3 Hf (1 at 2.75 and 2 at 2.86 Å) and 2 Zr at 3.16 Å [NiAs₄ tetrahedron, angles 104 to 113°]", "Pd1": "4 As (1 at 2.47, 2 at 2.56 and 1 at 2.68 Å), 2 Pd at 2.92 Å, 1 Zr at 2.98 Å and 3 Hf (2 at 3.01 and 1 at 3.23 Å) [PdAs₄ tetrahedron, angles 93 to 120°]", "Pd2": "4 As (2 at 2.53, 1 at 2.62 and 1 at 2.79 Å), 2 Pd at 2.92 Å, 3 Hf (2 at 2.92 and 1 at 3.12 Å) and 2 Zr at 3.01 Å [PdAs₄ tetrahedron, uneven bonds, angles 91 to 122°]", "As1": "3 Ni (2 at 2.43 and 1 at 2.45 Å), 1 Pd at 2.47 Å, 1 Zr at 2.60 Å and 2 Hf at 2.81 Å", "As2": "1 Ni at 2.39 Å, 3 Pd (2 at 2.53 and 1 at 2.68 Å) and 3 Hf (2 at 2.70 and 1 at 2.83 Å)", "As3": "1 Ni at 2.41 Å, 3 Pd (2 at 2.56 and 1 at 2.79 Å), 3 Hf (2 at 2.72 and 1 at 2.82 Å) and 2 Zr at 2.78 Å", "As4": "3 Ni (2 at 2.36 and 1 at 2.42 Å), 1 Pd at 2.62 Å, 2 Zr at 2.72 Å and 2 Hf at 2.86 Å"}, "shortest_distances_of_other_pairs_Å": {"Zr–Zr": 3.85}, "lowest_mixture_of_other_formulas": [{"formula": "Hf3Pd4As4", "space_group": "Pm", "share_of_atoms": 0.429, "formation_energy_eV_per_atom": -0.847, "structure_is_from": "OQMD"}, {"formula": "Zr2Ni3As3", "space_group": "Pnma", "share_of_atoms": 0.335, "formation_energy_eV_per_atom": -0.861, "structure_is_from": "OQMD"}, {"formula": "Hf3Ni3As4", "space_group": "I-43d", "share_of_atoms": 0.188, "formation_energy_eV_per_atom": -0.851, "structure_is_from": "Alexandria"}, {"formula": "HfPd3", "space_group": "P6_3/mmc", "share_of_atoms": 0.035, "formation_energy_eV_per_atom": -0.881, "structure_is_from": "the Materials Project"}, {"formula": "ZrAs", "space_group": "P6_3/mmc", "share_of_atoms": 0.014, "formation_energy_eV_per_atom": -1.332, "structure_is_from": "the Materials Project"}], "energy_above_that_mixture_meV_per_atom": 6}, "notes_on_the_results": {"notes": ["Through its 5 As, Hf1 shares edges with 4 Hf, 2 Zr, 3 Ni and 3 Pd, and corners with 4 Zr, 3 Ni and 5 Pd. Through its 5 As, Hf2 shares edges with 4 Hf, 3 Ni and 3 Pd, and corners with 4 Zr, 3 Ni and 5 Pd. Through its 5 As, Zr shares edges with 2 Hf, 2 Zr, 3 Ni and 3 Pd, and corners with 8 Hf, 5 Ni and 3 Pd. Through its 4 As, Ni1 shares edges with 3 Hf, 1 Zr and 2 Ni, and corners with 3 Hf, 3 Zr, 2 Ni (Ni–As–Ni 109°) and 6 Pd. Through its 4 As, Ni2 shares edges with 3 Hf, 2 Zr and 2 Ni, and corners with 3 Hf, 2 Zr, 2 Ni (Ni–As–Ni 104°) and 6 Pd. Through its 4 As, Pd1 shares edges with 3 Hf, 1 Zr and 2 Pd, and corners with 5 Hf, 3 Zr, 6 Ni and 2 Pd (Pd–As–Pd 97°). Through its 4 As, Pd2 shares edges with 3 Hf, 2 Zr and 2 Pd, and corners with 5 Hf, 6 Ni and 2 Pd (Pd–As–Pd 99°).", "No lower state came from starting with parallel spins.", "It has no gap, as the valence and conduction bands overlap, by at least 0.32 eV.", "With spin–orbit coupling it has no gap, as the valence and conduction bands overlap by at least 0.29 eV. Without it there is none, as they overlap by at least 0.32 eV. The two overlaps come from different k-points, so a change in them needn't all be the coupling's."]}, "run_times": {"relaxation_and_ground_state": ["The learned potential PET-OMat, first guess at the structure, which DFT may not use (11 atoms): 11 s on 4 vCPUs (AMD EPYC).", "r²SCAN single point, 2 runs (11 atoms): 25 s (168 k-points, light settings) and 40 s (54 k-points, spin-polarised) on 4 vCPUs (Intel Xeon).", "r²SCAN single point, 3 runs (11 atoms): from 24 s to 31 s (both of those: 168 k-points, spin-polarised, light settings) on 16 vCPUs (Intel Xeon), summing to 80 s.", "r²SCAN relaxation (11 atoms, 210 k-points, 5 steps): 37 s on 16 vCPUs (Intel Xeon).", "r²SCAN single point with band energies, 3 runs (11 atoms, 240 k-points): from 36 s (bands at 25 k-points) to 2.9 min (bands at 1,080 k-points) on 16 vCPUs (Intel Xeon), summing to 4.6 min.", "r²SCAN single point with band energies (11 atoms, 240 k-points, bands at 20 k-points): 55 s on 4 vCPUs (Intel Xeon).", "r²SCAN single point with density of states (11 atoms, 96 k-points, 768-point k-mesh for the density of states): 34 s on 16 vCPUs (Intel Xeon).", "r²SCAN+SOC single point with density of states (11 atoms, 96 k-points, 768-point k-mesh for the density of states): 2.3 min on 16 vCPUs (Intel Xeon).", "r²SCAN+SOC single point with band energies (11 atoms, 96 k-points, bands at 14 k-points): 46 s on 16 vCPUs (Intel Xeon).", "Together these used 2.9 vCPU-hours."]}}